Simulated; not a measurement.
{"formula": "BaAg5Se4", "space_group": "Immm", "property": "plasma frequency and Fermi velocity", "method": {"name": "r²SCAN+rVV10", "program": "The DFT code and BoltzTraP2 26.3.1", "known_error": "In our tests on 28 metals, its plasma frequencies missed the measured ones by 13% in the median and were mostly too high, most of all in the magnets Fe and FeSn, at 1.7 and 2.6 times the measured."}, "notes": ["BoltzTraP2 interpolated the bands from 1105 irreducible k-points. The sums over the Fermi surface are at 300 K, without spin–orbit coupling. The plasma frequency is Drude's, unscreened. All electrons are taken to have one mean free path λ, which isn't calculated. Correlations that make electrons heavier are left out."], "values": {"plasma_frequency_eV": 2.33, "rms_fermi_velocity_1e5_m_per_s": 3.53, "resistivity_times_mean_free_path_1e-16_ohm_m2": 35.0, "lowest_plasma_frequency_eV": 0.62, "highest_plasma_frequency_eV": 3.01, "resistivity_times_mean_free_path_along_best_axis_1e-16_ohm_m2": 22.5, "resistivity_times_mean_free_path_along_worst_axis_1e-16_ohm_m2": 293}, "structure": {"cell": {"a": 4.242, "b": 8.012, "c": 14.261}, "sites": [["Ag", "2a", 0, 0, 0], ["Ag", "8l", 0, 0.2019, 0.32], ["Ba", "2d", 0.5, 0, 0.5], ["Se", "4h", 0, 0.2937, 0.5], ["Se", "4j", 0.5, 0, 0.2708]], "relaxed_in": "r²SCAN+rVV10", "starting_structure": "a calculated one from the Alexandria database"}, "ground_state": {"method": "r²SCAN+rVV10", "program": "dft", "energy_above_hull_meV_per_atom": 97, "magnetic_order": "none"}, "notes_on_the_results": {"notes": ["The plasma frequency is 3.01 eV along a, 2.61 along b and 0.62 along c, with a root mean square of 2.33. On their own k-mesh, these sums have 0.40 states per eV and atom at the Fermi level.", "The resistivity times λ is 22.5 × 10⁻¹⁶ Ω m² along a, 26.4 along b and 293 along c, with a harmonic mean of 35.0."]}, "run_times": {"this_property": ["r²SCAN+rVV10 single point with band energies, 8 runs (10 atoms, 192 k-points): from 12 s (bands at 159 k-points) to 47 s (bands at 552 k-points) on 16 vCPUs, summing to 4.3 min.", "BoltzTraP2, band interpolation and Boltzmann transport, 4 runs (10 atoms, 5 bands): from 3 s (60 irreducible k-points) to 8 s (1,105 irreducible k-points) on 4 vCPUs (AMD EPYC), summing to 18 s.", "Together these used 69 vCPU-minutes."]}}